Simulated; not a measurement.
{"material": "amorphous SiO₂/largely crystalline HfO₂ with an oxide layer of 50% Al and 50% Mg, at 3.6×10¹⁴ cations/cm²", "family": "thinner and thicker dipole layers between amorphous silica and largely crystalline hafnia", "design": {"dopant": "Mg", "codopant": "Al", "share": 50, "cations": 4}, "added_cations_1e14_per_cm2": {"Al": 1.81, "Mg": 1.81}, "method": "Learned potentials made this structure. NEP89 quenched the two films, and PET-MAD relaxed them, and then, with every mass set to 25 u, melted the middle of the stack at 5000 K, held it at 3200 K for 4.5 ps, cooled it to 1400 K in 9 ps and then to 100 K, and relaxed it. r²SCAN at 500 eV (PAW, Γ point, dipole correction) then relaxed it for up to 12 steps, towards 0.12 eV/Å. Atoms tagged 0 stayed where the potentials put them, and those tagged 2 moved as one body. The undoped stacks' and crystalline oxides' values were calculated beforehand in the DFT code, with the same PAW files. A threshold shift is the vacuum step of a blank, which is the same stack with a layer of HfO₂, less this stack's. The blank's layer has as many cations as this one. What HSE06 adds to the blank is taken from a blank with eight. No cell was tested for whether bonds still join the silica to the hafnia.", "check_against_measurements": "At this dose the method failed its check. With La, Al and Y, mean shifts from the blank were 0.165 V off, where predicting no shift gives 0.166, though the three came out in the measured order. From the stack with no layer, which wasn't the check's zero, they were 0.05 V off. The measured values were interpolated or scaled from other doses, and the other elements and quantities are unchecked at this one. Measured with Al alone, in other stacks: +40 mV for each 10¹⁴/cm² (Suarez-Segovia et al., IEEE Electron Device Letters), and +0.12 V for 0.56 nm of its oxide (Zheng et al., IEEE Transactions on Electron Devices, 2022). Measured with Mg alone, in other stacks: −0.2 V (Ritzenthaler et al., ICICDT 2015) and −0.5 V (Sato et al., VLSI Symposium 2008), both at unknown doses.", "limits": "There is no silicon channel, gate metal or fixed charge, and the layer was put at the interface by hand. The potentials have no explicit long-range electrostatics. PET-MAD's energies favour large dipoles more than r²SCAN's do, so it probably exaggerates differences between layers. The slab's free faces can set its gap. The melt's height is fixed by an assumed volume for each oxide, which the added thickness mostly repeats.", "note": "This is one small glass. Its step scatters from glass to glass by 0.6 to 1.2 V, depending on the layer, so only the mean of many is a prediction. A state's shares are as the DFT code divides it among the atoms, and another division would give other shares.", "zero_of_the_shifts": "The blank only adds HfO₂ to HfO₂, which should shift nothing, yet its vacuum step lies 0.21 ± 0.05 V from that of the stack with no layer, for an unknown cause. So the zero of these shifts is unsure by about that much, and those from the blank were mostly more negative than the measured ones. This layer's mean shift is negative from the blank and positive from the stack with no layer, so the calculation doesn't show which way it moves a threshold.", "threshold_shift_of_all_cells_V": {"mean": -0.054, "standard_error": 0.075, "cells": 126, "mean_from_the_stack_with_no_layer": 0.156}, "r2SCAN": {"vacuum_step_hafnia_less_silica_eV": -0.92, "slab_gap_eV": 4.24, "highest_filled_state_shares": {"Si": 0.02, "O": 0.95, "Hf": 0.02, "Mg": 0.01, "Al": 0.01}, "lowest_empty_state_shares": {"Si": 0.0, "O": 0.4, "Hf": 0.6, "Mg": 0.0, "Al": 0.0}, "threshold_shift_V": 0.232, "largest_force_left_eV_per_angstrom": 0.113, "dopants": {"Al": {"effective_coordination_number": 3.97, "oxygen_bond_angstrom": 1.788, "share_of_its_oxygens_on_Si": 0.14, "share_of_its_oxygens_on_Hf": 0.71}, "Mg": {"effective_coordination_number": 3.79, "oxygen_bond_angstrom": 2.01, "share_of_its_oxygens_on_Si": 0.12, "share_of_its_oxygens_on_Hf": 0.88}}, "Si_O_Si_bridges": 45, "oxygens_on_one_Si": 6, "O_O_bonds": 0}, "structure_from_the_learned_potentials": {"cell_angstrom": [10.5, 10.5, 27.0], "elements": "Si O O O O O O O O O Si O Si O O Si Si Si O O O O Si O O O O O Si O O Si O O O Si Si O O O O O O O O Si O Si O O Si Si Si O Si Si Si Si O O Si O O Si O O O Si O O Si O O O Hf Hf Hf O O Hf Hf O O O O Hf O O O Hf O O Hf O O O Hf O O Hf Hf Hf O Hf O O O O Hf O Hf O O O Hf Hf O O O O Hf O Hf O Hf O O O O Hf O O O O O O O Hf O O O O Hf Hf Mg O O O Al O Al O Mg", "tags": "101111111000101100001001001001001111110001001000101111111000110011000111211211111111222211121212121221211221222221112122212122121222112111211222111111111", "positions_angstrom": [[6.799, 4.267, 11.439], [1.604, 3.578, 8.446], [9.07, 1.621, 9.391], [10.443, 3.199, 10.734], [5.997, 4.634, 10.052], [8.092, 9.85, 9.856], [6.535, 10.285, 12.317], [4.208, 0.683, 10.324], [5.69, 9.054, 10.233], [5.848, 6.997, 8.808], [1.526, 3.075, 6.912], [8.261, 9.441, 5.181], [9.17, 2.19, 10.899], [1.726, 1.472, 6.847], [9.952, 6.924, 11.769], [0.668, 7.977, 11.582], [8.939, 3.014, 5.827], [4.393, 4.19, 6.854], [9.164, 0.213, 7.304], [5.529, 4.785, 5.796], [1.638, 0.332, 10.066], [5.599, 0.946, 6.01], [9.341, 0.075, 5.687], [9.287, 9.756, 14.262], [7.541, 5.536, 7.366], [2.897, 3.779, 6.249], [2.893, 0.993, 12.531], [0.413, 10.182, 5.425], [8.28, 0.438, 8.625], [2.024, 7.192, 12.154], [4.138, 5.215, 8.087], [7.196, 8.347, 5.813], [1.633, 5.131, 10.588], [7.65, 8.097, 11.749], [0.453, 9.368, 12.345], [10.128, 0.072, 13.126], [1.696, 9.381, 9.29], [5.752, 4.105, 12.66], [1.435, 9.415, 7.665], [3.192, 10.084, 5.777], [8.231, 4.339, 5.124], [9.344, 0.997, 12.002], [5.116, 2.912, 7.55], [6.744, 0.899, 8.34], [8.399, 6.766, 9.56], [7.1, 5.345, 5.806], [7.702, 2.66, 6.851], [7.386, 6.855, 8.309], [3.164, 8.798, 9.668], [7.171, 6.848, 5.126], [1.365, 3.623, 10.06], [4.972, 5.738, 9.391], [2.788, 1.157, 10.956], [7.784, 2.992, 11.251], [4.447, 9.781, 9.566], [8.461, 6.804, 11.18], [7.031, 9.43, 11.034], [1.708, 10.411, 6.408], [7.702, 8.119, 7.343], [9.097, 1.572, 5.036], [4.518, 4.452, 13.687], [3.222, 4.867, 12.747], [4.488, 10.1, 8.006], [6.295, 1.896, 7.148], [0.698, 8.32, 9.988], [1.617, 9.307, 15.048], [5.653, 8.899, 5.831], [4.717, 10.113, 6.396], [10.487, 3.394, 6.338], [2.553, 2.715, 10.647], [2.74, 5.827, 11.532], [4.007, 6.218, 10.594], [4.738, 6.005, 21.964], [1.354, 4.238, 16.358], [5.454, 6.168, 16.45], [6.177, 9.508, 20.438], [10.482, 2.614, 16.74], [4.366, 3.18, 14.701], [3.826, 5.828, 17.737], [7.895, 0.813, 17.783], [2.741, 7.732, 17.788], [0.643, 1.062, 13.875], [6.436, 2.536, 18.318], [6.502, 6.049, 18.327], [2.296, 6.007, 21.913], [0.926, 2.507, 20.432], [9.989, 9.507, 21.964], [5.062, 0.758, 20.146], [1.254, 6.005, 18.363], [5.35, 2.459, 16.399], [9.078, 6.024, 18.117], [10.311, 7.757, 20.15], [2.518, 0.455, 14.419], [5.063, 7.756, 20.151], [9.0, 9.522, 17.896], [10.312, 4.258, 20.148], [0.027, 9.674, 16.299], [2.296, 2.508, 21.906], [6.224, 9.431, 15.096], [8.842, 4.256, 21.541], [6.18, 2.507, 20.442], [7.822, 4.287, 17.838], [9.989, 6.007, 21.964], [8.018, 7.751, 17.87], [3.797, 9.542, 18.074], [5.062, 4.256, 20.15], [2.338, 0.755, 19.95], [9.617, 7.768, 16.172], [0.927, 6.008, 20.438], [2.296, 9.511, 21.911], [3.59, 4.255, 21.538], [7.547, 2.51, 21.92], [7.59, 4.253, 19.957], [8.997, 2.592, 18.152], [2.584, 4.254, 17.917], [0.078, 5.967, 16.687], [7.59, 0.762, 19.957], [1.223, 2.526, 18.362], [7.589, 7.757, 19.956], [4.737, 9.506, 21.962], [3.59, 0.755, 21.536], [9.484, 0.909, 16.382], [6.176, 6.006, 20.44], [4.711, 5.814, 14.583], [3.591, 7.755, 21.54], [7.547, 9.51, 21.911], [6.448, 9.506, 18.028], [2.34, 4.259, 19.952], [1.261, 9.44, 18.024], [8.841, 7.756, 21.54], [9.99, 2.506, 21.961], [10.311, 0.756, 20.146], [4.303, 7.945, 16.329], [3.759, 2.603, 17.734], [4.738, 2.504, 21.964], [6.811, 1.214, 16.175], [1.541, 1.103, 16.272], [2.742, 0.737, 17.834], [7.547, 6.008, 21.913], [7.099, 7.252, 16.137], [6.337, 4.282, 16.377], [2.339, 7.757, 19.956], [0.927, 9.507, 20.436], [8.842, 0.756, 21.541], [7.953, 8.52, 14.874], [7.772, 5.509, 11.822], [4.14, 0.571, 16.096], [3.848, 9.406, 13.758], [5.167, 9.55, 16.674], [1.779, 7.05, 16.144], [5.495, 9.824, 13.61], [9.33, 4.301, 16.285], [2.968, 7.846, 14.681]]}, "structure_after_r2SCAN": {"cell_angstrom": [10.5, 10.5, 27.0], "elements": "Si O O O O O O O O O Si O Si O O Si Si Si O O O O Si O O O O O Si O O Si O O O Si Si O O O O O O O O Si O Si O O Si Si Si O Si Si Si Si O O Si O O Si O O O Si O O Si O O O Hf Hf Hf O O Hf Hf O O O O Hf O O O Hf O O Hf O O O Hf O O Hf Hf Hf O Hf O O O O Hf O Hf O O O Hf Hf O O O O Hf O Hf O Hf O O O O Hf O O O O O O O Hf O O O O Hf Hf Mg O O O Al O Al O Mg", "tags": "101111111000101100001001001001001111110001001000101111111000110011000111211211111111222211121212121221211221222221112122212122121222112111211222111111111", "positions_angstrom": [[6.821, 4.314, 11.373], [1.604, 3.578, 8.446], [9.048, 1.668, 9.336], [10.486, 3.235, 10.699], [6.046, 4.652, 9.972], [8.16, 9.82, 9.809], [6.653, 10.494, 12.16], [4.293, 0.761, 10.235], [5.733, 9.074, 10.222], [5.848, 6.997, 8.808], [1.526, 3.075, 6.912], [8.261, 9.441, 5.181], [9.195, 2.258, 10.825], [1.726, 1.472, 6.847], [9.957, 7.01, 11.768], [0.695, 8.033, 11.519], [8.939, 3.014, 5.827], [4.393, 4.19, 6.854], [9.164, 0.213, 7.304], [5.529, 4.785, 5.796], [1.708, 0.426, 9.98], [5.599, 0.946, 6.01], [9.341, 0.075, 5.687], [9.393, 9.849, 14.081], [7.541, 5.536, 7.366], [2.897, 3.779, 6.249], [3.008, 1.197, 12.395], [0.413, 10.182, 5.425], [8.28, 0.438, 8.625], [2.046, 7.246, 12.099], [4.138, 5.215, 8.087], [7.196, 8.347, 5.813], [1.595, 5.228, 10.503], [7.67, 8.176, 11.789], [0.556, 9.463, 12.21], [10.231, 0.177, 12.97], [1.732, 9.435, 9.276], [5.72, 4.099, 12.519], [1.435, 9.415, 7.665], [3.192, 10.084, 5.777], [8.231, 4.339, 5.124], [9.379, 1.05, 11.884], [5.116, 2.912, 7.55], [6.744, 0.899, 8.34], [8.396, 6.817, 9.57], [7.1, 5.345, 5.806], [7.702, 2.66, 6.851], [7.386, 6.855, 8.309], [3.188, 8.854, 9.715], [7.171, 6.848, 5.126], [1.389, 3.691, 10.033], [4.982, 5.739, 9.371], [2.877, 1.28, 10.826], [7.839, 3.076, 11.202], [4.486, 9.81, 9.567], [8.457, 6.868, 11.189], [7.083, 9.488, 10.986], [1.708, 10.411, 6.408], [7.702, 8.119, 7.343], [9.097, 1.572, 5.036], [4.493, 4.515, 13.519], [3.148, 4.863, 12.641], [4.488, 10.1, 8.006], [6.295, 1.896, 7.148], [0.723, 8.351, 9.927], [1.766, 9.42, 14.806], [5.653, 8.899, 5.831], [4.717, 10.113, 6.396], [10.487, 3.394, 6.338], [2.65, 2.844, 10.544], [2.722, 5.87, 11.457], [4.024, 6.232, 10.568], [4.915, 6.152, 21.61], [1.51, 4.365, 16.001], [5.584, 6.283, 16.13], [6.354, 9.655, 20.083], [10.638, 2.751, 16.387], [4.333, 3.281, 14.553], [3.98, 5.95, 17.413], [8.057, 0.951, 17.432], [2.878, 7.857, 17.443], [0.743, 1.174, 13.693], [6.608, 2.672, 17.975], [6.665, 6.193, 17.974], [2.474, 6.154, 21.559], [1.104, 2.654, 20.078], [10.166, 9.653, 21.61], [5.239, 0.904, 19.792], [1.414, 6.138, 18.008], [5.505, 2.586, 16.131], [9.246, 6.144, 17.781], [10.488, 7.904, 19.795], [2.659, 0.579, 14.225], [5.24, 7.902, 19.797], [9.146, 9.64, 17.56], [10.49, 4.404, 19.794], [0.134, 9.783, 16.005], [2.474, 2.654, 21.551], [6.375, 9.537, 14.857], [9.02, 4.402, 21.187], [6.357, 2.653, 20.088], [7.994, 4.428, 17.475], [10.166, 6.153, 21.61], [8.175, 7.857, 17.514], [3.956, 9.657, 17.762], [5.239, 4.402, 19.796], [2.515, 0.901, 19.596], [9.755, 7.868, 15.848], [1.105, 6.154, 20.084], [2.474, 9.657, 21.557], [3.767, 4.401, 21.184], [7.724, 2.656, 21.566], [7.767, 4.399, 19.603], [9.155, 2.743, 17.798], [2.737, 4.376, 17.565], [0.233, 6.082, 16.331], [7.767, 0.909, 19.603], [1.368, 2.695, 18.018], [7.766, 7.903, 19.602], [4.914, 9.652, 21.607], [3.768, 0.902, 21.182], [9.646, 1.041, 16.074], [6.354, 6.152, 20.086], [4.756, 5.927, 14.296], [3.768, 7.902, 21.185], [7.724, 9.657, 21.557], [6.605, 9.639, 17.71], [2.517, 4.405, 19.598], [1.417, 9.572, 17.716], [9.019, 7.903, 21.186], [10.168, 2.652, 21.607], [10.488, 0.903, 19.792], [4.451, 8.064, 16.008], [3.921, 2.721, 17.459], [4.915, 2.651, 21.61], [6.973, 1.364, 15.83], [1.716, 1.262, 15.995], [2.914, 0.859, 17.535], [7.724, 6.154, 21.559], [7.247, 7.324, 15.781], [6.474, 4.406, 16.032], [2.517, 7.903, 19.601], [1.104, 9.654, 20.082], [9.02, 0.903, 21.186], [8.052, 8.56, 14.497], [7.745, 5.582, 11.812], [4.319, 0.681, 15.798], [3.981, 9.541, 13.484], [5.313, 9.65, 16.393], [1.932, 7.144, 15.795], [5.606, 10.022, 13.437], [9.466, 4.436, 15.924], [3.096, 7.958, 14.356]]}, "run_times": ["melt and quench of 2 cells with the learned potential PET-MAD, 64 runs (153 atoms): 1,910 to 5,342 s each on 4 vCPUs (AMD EPYC, Intel Xeon).", "r²SCAN relaxation, 128 runs (153 atoms): 105 to 599 s each on 16 vCPUs (AMD EPYC, Intel Xeon).", "HSE06 single point, 3 runs (153 atoms): 315 to 392 s each on 16 vCPUs (AMD EPYC)."]}